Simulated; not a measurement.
{"formula": "Ba2PmBiO6", "space_group": "C2/m", "property": "orbital make-up of the electronic states", "method": {"name": "r²SCAN, with Löwdin's projections of the states", "program": "our DFT code", "known_error": "In our tests on 61 crystals, our DFT code and VASP agreed within 0.05 eV on a centre and 1 point on a share nine times in ten, but another choice of orbitals often changes a share by 10 to 60% of itself, and typically moves a centre by 0.1 eV, or by 0.3 for an early metal's d and 0.7 for a metal's p."}, "notes": ["Our DFT code projects the states on free atoms' orbitals, made orthogonal by Löwdin's method, and our own script averages over energy, so counts and shares are approximate.", "A shell's centre is the mean energy of the middle 80% of its filled states, over all its element's atoms, and its marks are the means around their 10% and 90% points. Its count includes its share of the bonds, so a formally empty shell has one too.", "What a shell has below the lowest energy that is counted, as in the 2s bands of N, O and F, is left out, so its count can be short.", "Energies are from the valence-band top, and states are counted down to −12 eV, or −17 for Ba 5p and Bi 6s. A shell may have gaps between its marks, so its centre is a mean and needn't be a level. Weight in a distant band can pull a mark far out, and the centre too.", "The shares of the highest filled and the lowest empty state are means over any states that are degenerate with them. Those within 0.3 eV can differ, since a flatter band nearby can outweigh that state.", "The rest of the states lies in shells that aren't named, such as most elements' outer s, or in no orbital, as between the atoms. Most metals' empty p shells aren't projected on, so their neighbours' counts and shares take in part of that weight.", "The empty d shell of Ba is projected on for the shares, and not for the counts.", "The d shells of Ba and Pm are wide enough to take in part of the neighbours' states, so their weight in the filled states can be too high.", "These states are calculated without spin–orbit coupling, which would split Ba 5p and Bi 6p.", "The remaining notes are on the crystal's structure and ground state.", "Pm is calculated as trivalent, with its 4f electrons held in the core, so their moment and levels are left out. Its PAW file is pslibrary's, regenerated with an added f projector that was set by agreement with VASP.", "The gap in r²SCAN is usually too narrow, but the 4f levels that are left out, above all Pr's and Tb's, can really lie inside a wide gap, and make the real one narrower still.", "The ground state's values with spin–orbit coupling are our DFT code's without it, plus the changes that VASP finds in r²SCAN, since our DFT code can't add it with our PAW files that hold 4f electrons in the core."], "values": {"filled_shells": {"Ba 5p": {"electrons_per_atom": 5.9, "centre_eV": -10.52, "lower_mark_eV": -10.7, "upper_mark_eV": -10.2}, "Pm 5d": {"electrons_per_atom": 1.4, "centre_eV": -1.99, "lower_mark_eV": -5.7, "upper_mark_eV": -0.9}, "Bi 6s": {"electrons_per_atom": 1.0, "centre_eV": -7.97, "lower_mark_eV": -10.0, "upper_mark_eV": -7.8}, "Bi 6p": {"electrons_per_atom": 1.1, "centre_eV": -3.36, "lower_mark_eV": -3.7, "upper_mark_eV": -2.7}, "O 2p": {"electrons_per_atom": 5.1, "centre_eV": -1.25, "lower_mark_eV": -3.5, "upper_mark_eV": -0.3}}, "shares_within_0.3_eV_of_the_valence_band_top_percent": {"O 2p": 95, "Ba 5d": 2, "the rest": 3}, "shares_within_0.3_eV_of_the_conduction_band_bottom_percent": {"O 2p": 42, "Bi 6s": 32, "Pm 5d": 16, "Ba 5d": 1, "the rest": 9}, "shares_of_the_highest_filled_state_percent": {"O 2p": 96, "Ba 5d": 1, "the rest": 3}, "shares_of_the_lowest_empty_state_percent": {"O 2p": 38, "Bi 6s": 32, "Pm 5d": 19, "Ba 5d": 2, "the rest": 9}}, "structure": {"cell": {"a": 10.631, "b": 6.15, "c": 6.199, "beta": 125.29}, "sites": [["Ba", "4i", 0.2485, 0, 0.7426], ["Pm", "2a", 0, 0, 0], ["Bi", "2d", 0, 0.5, 0.5], ["O", "4i", 0.2625, 0, 0.1941], ["O", "8j", 0.0373, 0.2597, 0.3007]], "relaxed_in": "r²SCAN", "starting_structure": "a calculated one, made by putting other elements into a structure from the Materials Project or the Crystallography Open Database and relaxing it with the learned potential PET-OMat"}, "ground_state": {"method": "r²SCAN", "program": "our DFT code", "energy_above_hull_meV_per_atom": 0, "magnetic_order_without_4f_moments": "none"}, "notes_on_the_results": {"notes": ["The highest energy at which Ba 5p holds most of the states is −10.33 eV, and the next band begins 2.10 eV above that."]}, "run_times": {"this_property": ["Our DFT code, r²SCAN single point with density of states, 2 runs (10 atoms, 6×6×6 k-mesh, 13×13×13 k-mesh for the density of states): 61 to 63 s each on 16 vCPUs (Intel Xeon).", "Of these, the runs added for the analysis of the shells (methods run: r²SCAN) used 16 vCPU-minutes.", "Of these, the runs added for the analysis of the band edges (methods run: r²SCAN) used 17 vCPU-minutes.", "A calculation may also rest on runs that weren't added for it."]}}